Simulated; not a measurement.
{"formula": "Ti3WIr2", "space_group": "Cmmm", "property": "surface energy and work function", "of": {"face": "(1 3 0)", "terminations": ["3 Ti, with WIr2 at 1.55 Å beneath it as cut", "WIr2, with 3 Ti at 1.56 Å beneath it as cut"]}, "method": {"name": "r²SCAN on a slab", "program": "dft", "known_error": "In our r²SCAN tests, work functions were 0.2 eV too low on average and up to 0.7 (37 faces of 16 crystals), and five elements' mean surface energies within 21% of measurement; compounds' are untested."}, "notes": ["The surface stress is rough: in our test on one face of a metal, it went from 0.8 to 1.9 N/m with the mesh and the thickness.", "The cut breaks 27.6 Ti–Ir (2.70 to 2.71 Å), 13.8 Ti–W (2.67 to 2.69 Å), 10.3 Ti–Ti (3.09 to 3.15 Å), 6.9 W–Ir (3.13 Å) and 3.4 Ir–Ir (3.08 Å) bonds per nm², for the two new faces together.", "The slab's two sides differ, so its energy and stress are their means, and any pair of numbers is in the order of the terminations.", "The slab is bare and stoichiometric. A learned potential (PET-OMat) chose its cut and starting positions, from which r²SCAN relaxed it, with its middle held. A reconstruction may have been missed, and no other thickness was tried.", "The values leave out spin–orbit coupling."], "caution": "Some of these results are doubtful; see the notes after them.", "structure": {"cell": {"a": 4.403, "b": 13.183, "c": 3.109}, "sites": [["Ti", "2a", 0, 0, 0], ["Ti", "4i", 0, 0.3357, 0], ["W", "2c", 0.5, 0, 0.5], ["Ir", "4j", 0, 0.1683, 0.5]], "relaxed_in": "r²SCAN", "starting_structure": "a guess, made by putting other elements into another crystal's structure, and relaxing or resizing it with learned potentials", "slab": {"atoms": 30, "thickness_A": 15.6, "surface_cell": {"a": 3.11, "b": 9.33, "gamma": 90.0}}}, "values": {"mean_surface_energy_J_per_m2": 3.22, "work_function_eV": [3.92, 4.33], "mean_tensile_surface_stress_averaged_over_directions_N_per_m": 1.9, "outer_atoms_move_out_from_slab_middle_A": [{"Ti": {"least": -0.16, "greatest": -0.06}}, {"Ir": -0.23, "W": -0.1}]}, "ground_state": {"method": "r²SCAN", "program": "dft", "energy_above_hull_meV_per_atom": 0, "magnetic_order": "none"}, "notes_on_the_results": {"notes": ["The final run, on a finer mesh than the relaxation's, leaves forces of up to 0.09 eV/Å, so the moves are rough.", "Another cut of this face gives 3.14 J/m².", "Another cut of this face gives 3.15 J/m², as the mean of its two sides."]}, "run_times": {"this_property": ["The learned potential PET-OMat, first guess at the structure, which DFT may not use (6 atoms): 8 s on 4 vCPUs (AMD EPYC).", "The learned potential PET-OMat, screening and relaxations of candidate slabs, 3 runs (at most 112 atoms): from 29 s (1 face) to 4.2 min (13 faces) on 16 vCPUs (AMD EPYC), summing to 6.5 min.", "r²SCAN relaxation in a fixed cell, 7 runs (cell with vacuum): from 10 s (12 atoms, 108 k-points, 6 steps) to 3.1 min (30 atoms, 48 k-points, 6 steps) on 16 vCPUs, summing to 10 min.", "r²SCAN single point (12 atoms, 234 k-points, cell with vacuum): 59 s on 4 vCPUs (Intel Xeon).", "r²SCAN single point, 12 runs: from 9 s (6 atoms, 2,268 k-points) to 2.7 min (60 atoms, 54 k-points, cell with vacuum) on 16 vCPUs, summing to 13 min.", "Together these used 8.0 vCPU-hours.", "These runs were for 7 cuts of its faces together."]}}